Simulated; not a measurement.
{"formula": "Ca4Al6O12(SO4)", "space_group": "I-4", "property": "spin–orbit splittings at the band edges", "method": {"name": "r²SCAN with spin–orbit coupling", "program": "dft", "known_error": "In our tests on 11 semiconductors with no atom heavier than tellurium, r²SCAN's split-off energies were typically 5% under the measured ones (in Carrier and Wei, arXiv:cond-mat/0403409), while its gaps are usually too narrow, and its spin splittings have had only one test against measurement (Sakano et al., arXiv:1205.3005)."}, "notes": ["The bands, and so the gap, were made self-consistent with spin–orbit coupling, with no atom moved.", "Coordinates of k are in the reciprocal axes of the conventional cell.", "The remaining notes are on the crystal's structure and ground state.", "The gap in r²SCAN is typically 20 to 30% too narrow, by our tests."], "structure": {"cell": {"a": 9.232, "c": 9.31}, "sites": [["Ca", "8g", 0.2032, 0.2689, 0.0317], ["Al", "2a", 0, 0, 0], ["Al", "2b", 0, 0, 0.5], ["Al", "8g", 0.0131, 0.2489, 0.7458], ["S", "2c", 0, 0.5, 0.25], ["O", "8g", 0.0156, 0.3697, 0.1585], ["O", "8g", 0.0283, 0.841, 0.9057], ["O", "8g", 0.0701, 0.1474, 0.5978], ["O", "8g", 0.1477, 0.663, 0.7008]], "relaxed_in": "r²SCAN", "starting_structure": "a calculated one from the Alexandria database"}, "values": {"r²SCAN_gap_without_the_coupling_eV": 5.13, "r²SCAN_gap_with_the_coupling_eV": 5.13, "valence_top_at": "near k = (0.17, 0.17, 0)", "conduction_bottom_at": "Γ", "valence_spin_splitting_meV": 0, "conduction_spin_splitting_meV": 0, "conduction_spin_splitting_coefficient_α_eV_Å": "under 0.05"}, "ground_state": {"method": "r²SCAN", "program": "dft", "energy_above_hull_meV_per_atom": 18, "magnetic_order": "none"}, "notes_on_the_results": {"notes": ["Without the coupling, neither edge is a threefold level that lies clear of the other bands, so no split-off energy is given.", "Spins at the valence edge: the band's two branches lie within 1 meV of each other. The edge lies 0.160 Å⁻¹ from Γ, where time reversal makes them meet, and 1.0 meV higher than the band there. That is more than the splitting, so the edge has been moved by something else, and no linear coefficient describes it.", "Spins at the conduction edge: the band's two branches lie within 1 meV of each other. Near Γ they have no splitting that is linear in k, or one with a coefficient under 0.05 eV Å.", "The remaining notes are on the crystal's structure and ground state.", "Another structure of this formula, one from the Materials Project in space group Aem2, lies 8 meV per atom below the crystal."]}, "run_times": {"this_property": ["r²SCAN+SOC single point with band energies (27 atoms, 3×3×3 k-mesh, with a search for the band edges over many further k-points): 71 s on 16 vCPUs (AMD EPYC)."]}}